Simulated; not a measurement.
{"title": "Selective deposition: the packing of a layer of BuSH [butanethiol] on amorphous TiO₂ with 4.1 OH per nm²", "series": [{"series": "Selective deposition: a layer of BuSH [butanethiol] on each surface", "what_changes": "the surface"}, {"series": "Selective deposition: a layer of each inhibitor on amorphous TiO₂ with 4.1 OH per nm²", "what_changes": "the inhibitor"}], "layer": "a layer of C₄H₉S from BuSH, held by S–Ti bonds, in place of some of the face's OH", "equation": "BuSH + OH* → C₄H₉S* + H₂O", "notation": "A star marks what is bound to the surface.", "method": {"slab": "The slab is a free film of fixed area, which a learned potential quenched from the melt and r²SCAN+rVV10 relaxed. Its lower part is held, and its back is bare. r²SCAN+rVV10 chose the places of three split water molecules on top, and found none of the potential's annealed forms lower. For this record DFT relaxed all but the 47 held atoms of the slab's 117 (Ti₃₆H₆O₇₅), in a periodic cell of 13.00 by 13.00 Å at 120° (1.46 nm²) that is 32.5 Å high.", "dft": "Plane-wave PAW DFT, with a cutoff of 540 eV (around which the plane waves fade out), the Γ point alone, Gaussian smearing of 0.01 eV and a dipole correction. Each gas is one molecule in a box, at the same cutoff. Structures were converged on r²SCAN+rVV10's own forces, nearly always to 0.04 eV/Å, and to 0.1 unless a doubt says otherwise, by our optimiser, in which a learned potential only chooses the next point. Each energy is then a single point with a search for lower electronic states, magnetic ones included. The values in HSE06-D3(BJ), optB88-vdW, rev-vdW-DF2 and ωB97M-V are such single points on r²SCAN+rVV10's structures, and not those methods' own minima or saddles.", "form": "Its form is the product of a first reaction on the clean face: condensation of its S–H with the face's O–H group.", "search": "Molecules were added one at a time, from 405 starts in all, which the potential PET-MAD (PET-MAD-S 1.6, learned from r²SCAN without spin), with D3(BJ) added, relaxed and ranked. In that search each took the lowest site that was left, and the earlier ones kept theirs, though DFT may have preferred other sites at each coverage. The best were also annealed from 450 K with a second learned potential. At each listed coverage DFT took a few steps from the best few of each search, and relaxed the lowest. A lower packing may exist."}, "known_errors": ["This method's transition states missed our check against measurements: r²SCAN+rVV10 put 18 of 19, mostly of small molecules on silicon and metals, lower against the gas than experiments do, and was off by 0.38 eV on average (76% of their mean size, or 3.7 decades in a rate at 250 °C), and rev-vdW-DF2 by 0.30 eV (59%). A second check judged r²SCAN+rVV10's mean errors by pass marks that we fixed beforehand. Its measurements are mostly of small molecules, and its desorptions mostly of weakly bound ones, near 200 K. The 55 free-energy barriers to desorption from metals were 22% off, mostly too high, which passes, but is no better than guessing one value for all (rev-vdW-DF2 was 30% off, mostly too low, and misses). Without Au and Ag r²SCAN+rVV10's error is 32%, which would miss. The 31 on bare oxides and graphite were 18% off, which passes (rev-vdW-DF2 was 29% off, and misses). The 20 prefactors of desorption were 1.5 decades off, mostly too high, which only just passes, but is no better than guessing one value for all. The 16 free-energy barriers to a first reaction on metals were 26% off, mostly too low, which misses (rev-vdW-DF2 was 26% off, mostly too low, and misses). The 14 free-energy barriers to a layer's decomposition on metals were 51% off, mostly too high, which misses, and is no better than guessing one value for all (rev-vdW-DF2 was 50% off, and misses). The worst was four times too high, in a perfect layer that left its fragments no free site, and 3 more layers gave no value. The 10 chances that a precursor reacts at a collision were 4.2 decades off, too high in 8, which misses, and is no better than guessing one value for all (rev-vdW-DF2 was 4.0 decades off, too high in 8, and misses). About half of those references are our estimates from the dose that saturates a face, whereas the calculation is for its best site. The 12 chances that H₂ or CH₄ reacts at a collision with a metal were 1.6 decades off, too high in 12, which passes (rev-vdW-DF2 was 1.0 decades off, too high in 10, and passes). The 43 full layers' densities were 27% off, which misses. On metals the outcome was right for 42 of 43 molecules that react on heating, and 18 of 27 that leave whole, which misses. Another 5 of its slowest cases hadn't ended. No rate was checked for a precursor of Mo, Ru or Hf, on a native oxide, or for any precursor on a layer.", "Of 30 random early layers that were searched again, twice as hard and from another seed, 28 (nine on conductors) were compared in r²SCAN+rVV10, as the other two had since been given another form. The full layer's count changed in 10 (36%), by one molecule in seven and by two in three, so its density is rough. At the same coverage the mean energy of adding moved by 0.05 eV on average (4% of its mean size), either way. The first molecule's moved by over 0.1 eV in five, and by 0.69 eV (32%) at most.", "This is one patch of 1.5 nm² of one glass, whose sites differ from each other and from other patches'. It has a hollow about 5 Å deep. In r²SCAN+rVV10 its three water molecules gain 1.35, 1.05 and 0.44 eV in turn, so the last is too weakly bound to stay even in moist air, and the second would probably desorb in a hot, dry reactor.", "Every molecule takes one form, that of the first on the clean face, and counts only if it lies about as close to the face as that. Later reactions, such as further bonds to the face or cross-links, are left out, as are the barriers to adding each molecule. The cell holds a whole number of molecules, so the density comes in steps of 0.68 per nm². A real layer has disorder and gaps that so small a cell can't show.", "Energies are electronic ones, extrapolated to no smearing, with no zero-point, thermal or entropy terms and no spin–orbit coupling. They hold for this slab and coverage, and the slab's size wasn't varied for this case.", "These are calculated steps on ideal slabs, and no forecast of whether or where a film grows, even where the methods agree. A rule that we built on such steps called 22 of 50 published cases of selective deposition rightly (44%), where always saying “no selectivity” gets 25."], "coverages": {"about": "An energy of adding is the equation's, for each molecule that was added since the row before, and is negative where that is favourable. Heights are those of each molecule's top atom above the clean face's four highest heavy atoms. The hidden share and the widest opening (a circle's diameter) are of the molecules' van der Waals spheres, seen from straight above. The spacing is the mean distance to the nearest molecule's foot. Charges are Bader's, for each molecule's largest fragment. All but the energies are r²SCAN+rVV10's.", "in_order": [{"molecules": 0, "per_nm2": 0.0, "protons_on_the_face": {"O–H": 6}, "dipole_e_Å": 0.3, "levels_from_the_vacuum_eV": {"highest_filled": -7.82, "lowest_empty": -4.6}}, {"molecules": 1, "per_nm2": 0.7, "bonds_to_the_face": {"S–Ti": {"for_each_molecule": 1.0, "mean_Å": 2.3}}, "heights_Å": [1.1], "spacing_Å": 13.0, "hidden_share": 0.24, "widest_opening_Å": 8.5, "charge_e": -0.4, "protons_on_the_face": {"O–H": 5}, "dipole_e_Å": 0.22, "levels_from_the_vacuum_eV": {"highest_filled": -6.27, "lowest_empty": -4.69}}, {"molecules": 2, "per_nm2": 1.4, "bonds_to_the_face": {"S–Ti": {"for_each_molecule": 1.0, "mean_Å": 2.3}}, "heights_Å": [1.1, 2.7], "spacing_Å": 6.6, "hidden_share": 0.46, "widest_opening_Å": 6.5, "charge_e": -0.41, "protons_on_the_face": {"O–H": 4}, "dipole_e_Å": 0.34, "levels_from_the_vacuum_eV": {"highest_filled": -6.16, "lowest_empty": -4.55}}, {"molecules": 3, "per_nm2": 2.0, "bonds_to_the_face": {"S–Ti": {"for_each_molecule": 1.0, "mean_Å": 2.31}}, "heights_Å": [1.3, 2.8, 3.2], "spacing_Å": 5.8, "hidden_share": 0.7, "widest_opening_Å": 4.2, "charge_e": -0.41, "protons_on_the_face": {"O–H": 3}, "dipole_e_Å": 0.45, "levels_from_the_vacuum_eV": {"highest_filled": -5.94, "lowest_empty": -4.41}}, {"molecules": 4, "per_nm2": 2.7, "is": "the full layer", "bonds_to_the_face": {"S–Ti": {"for_each_molecule": 1.2, "mean_Å": 2.4}}, "heights_Å": [1.3, 2.8, 3.3, 4.9], "spacing_Å": 4.1, "hidden_share": 0.84, "widest_opening_Å": 2.0, "charge_e": -0.42, "protons_on_the_face": {"O–H": 2}, "dipole_e_Å": 0.59, "levels_from_the_vacuum_eV": {"highest_filled": -5.8, "lowest_empty": -4.23}}, {"molecules": 5, "per_nm2": 3.4, "is": "one more than the full layer", "bonds_to_the_face": {"S–Ti": {"for_each_molecule": 1.6, "mean_Å": 2.49}}, "heights_Å": [0.9, 2.7, 4.5, 4.6, 5.1], "spacing_Å": 3.4, "hidden_share": 0.88, "widest_opening_Å": 1.8, "charge_e": -0.46, "protons_on_the_face": {"O–H": 1}, "dipole_e_Å": 1.09, "levels_from_the_vacuum_eV": {"highest_filled": -5.19, "lowest_empty": -3.71}}]}, "full_layer": {"criterion": "By our own criterion the layer is full once further molecules would each gain over 0.6 eV less than the first, on average. That includes 0.1 eV, as its first molecule lies deeper than in the separate calculation on the clean face. The rest is the least limit that we use.", "molecules": 4, "per_nm2": 2.7, "count_by_each_method_among_the_listed_coverages": {"r²SCAN+rVV10": 4, "rev-vdW-DF2": 5, "optB88-vdW": 4, "HSE06-D3(BJ)": 4, "ωB97M-V": 4}}, "values": [{"quantity": "the energy of adding the first molecule", "eV": {"r²SCAN+rVV10": -0.16, "rev-vdW-DF2": -0.13, "optB88-vdW": -0.3, "HSE06-D3(BJ)": -0.4, "ωB97M-V": -0.14}, "agreement": "The slab's 5 methods with dispersion agree on the sign, and span 0.27 eV, or 169% of r²SCAN+rVV10's value."}, {"quantity": "the mean energy of adding a molecule, up to the full layer", "eV": {"r²SCAN+rVV10": 0.05, "rev-vdW-DF2": 0.04, "optB88-vdW": -0.11, "HSE06-D3(BJ)": -0.17, "ωB97M-V": 0.07}, "agreement": "The slab's 5 methods with dispersion disagree on the sign, and span 0.24 eV, or 480% of r²SCAN+rVV10's value."}], "structure": {"about": "The full layer as r²SCAN+rVV10 relaxed it, in Å, without the hydrogens on carbon. The vacuum lies along +z.", "cell_in_the_plane": [[13.0, 0.0], [-6.5, 11.26]], "molecules": ["C -4.42 5.54 19.21; C -4.28 6.90 18.54; C -2.82 7.31 18.38; C -2.69 8.65 17.66; S -0.95 9.15 17.36", "C 0.27 4.55 17.39; C 1.53 4.95 18.16; C 1.82 6.44 18.03; C 3.10 6.89 18.73; S 4.60 6.15 17.98", "C 0.21 9.16 21.19; C 0.38 10.47 20.43; C 1.58 10.42 19.49; C 1.65 11.65 18.60; S 3.23 11.69 17.65", "C 10.89 13.52 17.27; C 10.11 12.25 16.93; C 8.60 12.47 16.90; C 7.86 11.19 16.54; S 6.13 11.56 16.07"], "atoms_of_the_face_that_they_are_bonded_to": "Ti 2.79 10.01 15.75; Ti 8.95 1.99 15.85; Ti 5.03 7.39 16.08; Ti 5.50 10.84 13.98; Ti -0.32 8.25 15.32"}, "notes_on_the_results": {"doubts": ["At 200 °C, with the inhibitor at 100 Pa and what it gives off at 0.1 Pa, this layer's free energy is about 0.5 eV a cell above that of a layer of 1 molecule, by r²SCAN+rVV10 and a lone molecule's thermal terms. So it would fill only with more of the inhibitor, or less of that gas."]}, "run_times": ["search for a layer's packing with the learned potential PET-MAD and D3(BJ), 6 runs (131 to 201 atoms): 562 to 777 s each on 32 vCPUs (AMD EPYC).", "r²SCAN+rVV10 relaxation, with the learned potential PET-MAD choosing the steps, 3 runs (117 to 153 atoms): 36 to 134 s each on 16 vCPUs (AMD EPYC).", "r²SCAN+rVV10 single point, with a search for lower electronic states, 8 runs (117 to 177 atoms): 144 to 233 s each on 16 vCPUs (AMD EPYC).", "anneals by molecular dynamics, and relaxations with a learned potential, and not DFT, 5 runs (129 to 177 atoms): 125 to 165 s each on one shared H100.", "r²SCAN+rVV10 start of a relaxation, with the learned potential PET-MAD choosing the steps, 25 runs (129 to 177 atoms): 59 to 248 s each on 16 vCPUs (AMD EPYC).", "r²SCAN+rVV10 relaxation of a molecule in the DFT code, with the learned potential PET-MAD choosing the steps, 2 runs (3 to 15 atoms): 24 to 26 s each on 8 vCPUs (AMD EPYC, Intel Xeon).", "r²SCAN+rVV10 single point of a molecule in the DFT code, with a search for lower electronic states, 2 runs (3 to 15 atoms): 19 to 27 s each on 8 vCPUs (AMD EPYC).", "search for a layer's weakest molecule with the learned potential PET-MAD and D3(BJ) (173 atoms): 46 s on 16 vCPUs (AMD EPYC).", "rev-vdW-DF2 single point, with a search for lower electronic states, 6 runs (117 to 177 atoms): 76 to 119 s each on 16 vCPUs (AMD EPYC).", "optB88-vdW single point, with a search for lower electronic states, 6 runs (117 to 177 atoms): 66 to 102 s each on 16 vCPUs (AMD EPYC).", "HSE06-D3(BJ) single point, with a search for lower electronic states, 6 runs (117 to 177 atoms): 18 to 22 s each on one H200.", "ωB97M-V single point, with a search for lower electronic states, 6 runs (117 to 177 atoms): 42 to 55 s each on one H200.", "rev-vdW-DF2 single point of a molecule in the DFT code, with a search for lower electronic states, 2 runs (3 to 15 atoms): 20 to 24 s each on 8 vCPUs (AMD EPYC).", "optB88-vdW single point of a molecule in the DFT code, with a search for lower electronic states, 2 runs (3 to 15 atoms): 19 to 21 s each on 8 vCPUs (AMD EPYC).", "HSE06-D3(BJ) single point of a molecule in the DFT code, with a search for lower electronic states, 2 runs (3 to 15 atoms): 13 to 27 s each on 8 vCPUs (AMD EPYC).", "ωB97M-V single point of a molecule in the DFT code, with a search for lower electronic states, 2 runs (3 to 15 atoms): 56 to 72 s each on 8 vCPUs (AMD EPYC)."]}